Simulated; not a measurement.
{"formula": "Gd2CuO4", "space_group": "I4/mmm", "property": "relaxed structure and ground state", "method": {"name": "r²SCAN", "program": "dft", "in_general": "The crystal is relaxed with density functional theory in a plane-wave PAW code, using r²SCAN, a meta-GGA functional, with spin. DFT starts from a learned potential's guess (PET-MAD or PET-OMat) where that lies near the starting structure, and from the starting structure too where the guess goes far. A few collinear magnetic orders are tried wherever a moment survives, and the relaxation keeps the starting symmetry unless such an order lowers it. All this is at 0 K, for perfectly ordered crystals, without zero-point energy, spin–orbit coupling, a Hubbard U or long-range dispersion forces."}, "values": {"volume_Å3_per_atom": 12.75, "density_g_per_cm3": 8.22, "formation_energy_eV_per_atom": -2.876, "cohesive_energy_eV_per_atom": 6.2, "band_gap_eV": 0.31, "least_direct_gap_eV": 0.96, "magnetic_order": "antiferromagnetic", "net_spin_moment_μB_per_formula_unit": 0.0, "largest_atomic_spin_moment_μB": 6.85}, "structure": {"cell": {"a": 3.88, "c": 11.863}, "sites": [["Gd", "4e", 0, 0, 0.35], ["Cu", "2a", 0, 0, 0], ["O", "4c", 0, 0.5, 0], ["O", "4d", 0, 0.5, 0.25]], "relaxed_in": "r²SCAN", "starting_structure": "a calculated one from the Materials Project", "before_relaxation": {"space_group": "I4/mmm", "cell": {"a": 3.881, "c": 11.863}, "sites": [["Gd", "4e", 0, 0, 0.3501], ["Cu", "2a", 0, 0, 0], ["O", "4c", 0, 0.5, 0], ["O", "4d", 0, 0.5, 0.25]]}}, "notes_on_the_results": {"notes": ["Relaxed Gd₂CuO₄: space group I4/mmm, 7 atoms in the primitive cell, 12.75 Å³ per atom, 8.22 g/cm³", "Neighbours: Gd has 8 O (4 at 2.27 and 4 at 2.63 Å) [GdO₈ cube]. Cu has 4 O at 1.94 Å [CuO₄ square]. O1 has 2 Cu at 1.94 Å (180° apart) and 4 Gd at 2.63 Å. O2 has 4 Gd at 2.27 Å. The shortest Gd–Cu distance is 3.27 Å, Gd–Gd 3.56 Å and Cu–Cu 3.88 Å.", "Formation energy: −2.876 eV per atom, from ferromagnetic hcp Gd (space group P6_3/mmc), fcc Cu (space group Fm-3m) and O₂ molecules.", "Magnetism: antiferromagnetic, with no net moment. Spins are parallel out to 3.56 Å, and opposed in half of the Gd–Gd pairs at 3.63 Å and in all at 3.88 Å. The spins form alternating (110) layers, 2.7 Å apart. The pairs of Cu spins that O bridges at over 140° are Cu–O–Cu at 3.88 Å (180°), all opposed. The moments within atomic spheres, whose radii are about 0.4 of each atom's shortest bond and so grow with it, are Gd ±6.85, Cu ±0.48 μB.", "This is the lowest state found from nine collinear starts. On the structure relaxed from parallel spins, rougher runs with fewer k-points give the states these energies in meV per Gd, by the share of pairs that are opposed: this order (all of Cu–Cu at 3.88 Å, half at 6.54 Å, none of Gd–Gd at 3.57 Å, half at 3.63 Å and all of Cu–Gd at 4.15 Å), −30; all of Cu–Cu at 3.88 Å, half at 6.54 Å, none of Gd–Gd at 3.57 Å, half at 3.63 Å and none of Cu–Gd at 4.15 Å, −30; all of Gd–Gd at 3.57 Å and all at 3.63 Å (0.1 μB on Cu), −4.7; parallel (0.1 μB on Cu), 0. With each relaxed and with the full k-points, this state lies 27 meV per Gd below parallel spins. The list leaves out further states, from −4.2 up. In the list, the states at −4.7 and 0 are metals.", "Band gap (r²SCAN): 0.31 eV, indirect. The least direct gap is 0.96 eV. That is in the zone of the magnetic cell, which is twice as large as the crystal's primitive cell and folds its bands."]}, "run_times": {"this_calculation": ["r²SCAN single point, 12 runs (spin-polarised): from 19 s (7 atoms, 243 k-points, light settings) to 1.8 min (7 atoms, 1,200 k-points) on 4 vCPUs, summing to 9.0 min.", "r²SCAN single point, 3 runs (14 atoms, spin-polarised): from 16 s (144 k-points, light settings) to 32 s (600 k-points) on 16 vCPUs, summing to 69 s.", "r²SCAN relaxation, 2 runs (spin-polarised, 6 steps): 67 s (7 atoms, 400 k-points) and 2.8 min (14 atoms, 600 k-points) on 16 vCPUs.", "r²SCAN single point with band energies, 2 runs (14 atoms, 600 k-points, spin-polarised): 57 s (bands at 21 k-points) and 1.7 min (bands at 133 k-points) on 16 vCPUs.", "Together these used 2.7 vCPU-hours."]}}